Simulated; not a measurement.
{"formula": "Y2CoSb", "space_group": "P2_1/m", "property": "magnetic moments under pressure", "method": {"name": "r²SCAN, from cells of slightly less and more volume with the shape and atoms relaxed, at 0 K", "program": "dft", "known_error": "In our tests of r²SCAN on three strongly magnetic metals, the net moment's fall with pressure was within 12% of the measured one in two of them, but three times too small in YFe₂, and in 29 crystals whose d ln m/d ln V was 1 or more, another meta-GGA found no magnetic order in half, and typically differed by a factor of two in the rest."}, "notes": ["The values leave out spin–orbit coupling.", "The remaining notes are on the crystal's structure and ground state.", "r²SCAN puts the magnetic metals Cr, Fe and Co too low in energy beside many of their compounds, so one that has been made can seem unstable, most of all where that element is among its competing phases.", "r²SCAN can give a metal moments that are too large, or that the real one lacks, and can choose the wrong order."], "values": {"log_moment_slope_with_log_volume": 1.07, "hydrostatic_bulk_modulus_GPa": 72.0}, "structure": {"cell": {"a": 6.025, "b": 4.07, "c": 8.415, "beta": 109.21}, "sites": [["Y", "2e", 0.1793, 0.25, 0.4095], ["Y", "2e", 0.738, 0.25, 0.9475], ["Co", "2e", 0.13, 0.25, 0.7856], ["Sb", "2e", 0.6253, 0.25, 0.2901]], "relaxed_in": "r²SCAN", "starting_structure": "a calculated one from the Alexandria database"}, "ground_state": {"method": "r²SCAN", "program": "dft", "energy_above_hull_meV_per_atom": 126, "magnetic_order": "antiferromagnetic"}, "notes_on_the_results": {"notes": ["With 2% less and more volume (steps of 0.02 in ln V), and the shape and atoms relaxed, in the same magnetic order, the pressure changes by +1.49 and −1.39 GPa, which is a bulk modulus of 72.0 GPa. Each 1% of volume changes a by 0.30%, b by 0.35% and c by 0.32%, and the angles too.", "The integral of the spin density's size, which is 0.72 μB per atom, changes by −2.29% when squeezed and by +1.98% when stretched, so d ln m/d ln V is 1.07."]}, "run_times": {"this_property": ["r²SCAN relaxation in a fixed cell, 9 runs (16 atoms, 240 k-points, spin-polarised): from 57 s (3 steps) to 2.8 min (4 steps) on 16 vCPUs, summing to 18 min."]}}